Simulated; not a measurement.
{"formula": "CuAu6Zn3", "space_group": "P2_1/m", "property": "orbital make-up of the electronic states", "method": {"name": "r²SCAN, with Löwdin's projections of the states", "program": "our DFT code", "known_error": "In our tests on 61 crystals, our DFT code and VASP agreed within 0.05 eV on a centre and 1 point on a share nine times in ten, but another choice of orbitals often changes a share by 10 to 60% of itself, and typically moves a centre by 0.1 eV, or by 0.3 for an early metal's d and 0.7 for a metal's p."}, "notes": ["Our DFT code projects the states on free atoms' orbitals, made orthogonal by Löwdin's method, and our own script averages over energy, so counts and shares are approximate.", "A shell's centre is the mean energy of the middle 80% of its filled states, over all its element's atoms, and its marks are the means around their 10% and 90% points. Its count includes its share of the bonds, so a formally empty shell has one too.", "In our tests against measurement (in arXiv:1505.05245 and arXiv:2007.11150), r²SCAN put the d states of Zn and Cd 1.6 to 3.2 eV too high.", "Energies are from the Fermi level, and states are counted down to −12 eV, or −17 for Zn 3d. A shell may have gaps between its marks, so its centre is a mean and needn't be a level. Weight in a distant band can pull a mark far out, and the centre too.", "Densities of states are of both spins, and are converged to about 5%, except beside narrow peaks and in dips. Those at the Fermi level are averaged over about 0.1 eV, so beside a steep edge they take in its tail.", "These states are calculated without spin–orbit coupling, which would split Au 5d."], "caution": "Some of these results are doubtful; see the notes after them.", "structure": {"cell": {"a": 7.478, "b": 4.593, "c": 9.876, "beta": 110.99}, "sites": [["Cu", "2e", 0.1157, 0.25, 0.0758], ["Au", "2e", 0.1023, 0.25, 0.5764], ["Au", "2e", 0.2891, 0.25, 0.365], ["Au", "2e", 0.5074, 0.25, 0.6671], ["Au", "2e", 0.5158, 0.25, 0.1709], ["Au", "2e", 0.729, 0.25, 0.983], ["Au", "2e", 0.9343, 0.25, 0.7918], ["Zn", "2e", 0.3181, 0.25, 0.8773], ["Zn", "2e", 0.7036, 0.25, 0.4746], ["Zn", "2e", 0.9067, 0.25, 0.2709]], "relaxed_in": "r²SCAN", "starting_structure": "a calculated one from the Alexandria database"}, "values": {"filled_shells": {"Cu 3d": {"electrons_per_atom": 9.8, "centre_eV": -2.54, "lower_mark_eV": -4.4, "upper_mark_eV": -1.9}, "Au 5d": {"electrons_per_atom": 9.8, "centre_eV": -4.87, "lower_mark_eV": -6.8, "upper_mark_eV": -3.0}, "Zn 3d": {"electrons_per_atom": 10.0, "centre_eV": -7.83, "lower_mark_eV": -8.2, "upper_mark_eV": -6.8}}, "states_at_the_fermi_level_per_eV_per_atom": 0.25, "mean_states_per_eV_per_atom_in_ranges_from_the_fermi_level": {"−1.5 to 0 eV": 0.29, "−0.3 to 0 eV": 0.27, "0 to 0.3 eV": 0.26, "0 to 1.5 eV": 0.26}, "shares_at_the_fermi_level_percent": {"Au 5d": 16, "Cu 3d": 3, "Zn 3d": 1, "the rest": 80}, "states_at_the_fermi_level_per_eV_per_atom_of_its_element": {"Cu 3d": 0.084, "Au 5d": 0.067, "Zn 3d": 0.005}}, "ground_state": {"method": "r²SCAN", "program": "our DFT code", "energy_above_hull_meV_per_atom": 17, "magnetic_order": "none"}, "notes_on_the_results": {"notes": ["Within 1.5 eV of the Fermi level the density of states, per eV and atom and averaged over about 0.1 eV, is highest (0.33) at −1.45 eV. Within 1.5 eV of the Fermi level it is lowest (0.24) at +1.20 eV.", "The rest of the states lies in shells that aren't named, such as most elements' outer s, or in no orbital, as between the atoms. At the Fermi level it is so large that the named shells are a poor description. Most metals' empty p shells aren't projected on, so their neighbours' counts and shares take in part of that weight."]}, "run_times": {"this_property": ["Our DFT code, r²SCAN single point with density of states (20 atoms, 160 k-points, 980-point k-mesh for the density of states): 3.4 min on 16 vCPUs (Intel Xeon)."]}}